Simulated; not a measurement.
{"formula": "Ba2In2Sn", "space_group": "C2/m", "property": "orbital make-up of the electronic states", "method": {"name": "r²SCAN, with Löwdin's projections of the states", "program": "our DFT code", "known_error": "In our tests on 61 crystals, our DFT code and VASP agreed within 0.05 eV on a centre and 1 point on a share nine times in ten, but another choice of orbitals often changes a share by 10 to 60% of itself, and typically moves a centre by 0.1 eV, or by 0.3 for an early metal's d and 0.7 for a metal's p."}, "notes": ["Our DFT code projects the states on free atoms' orbitals, made orthogonal by Löwdin's method, and our own script averages over energy, so counts and shares are approximate.", "A shell's centre is the mean energy of the middle 80% of its filled states, over all its element's atoms, and its marks are the means around their 10% and 90% points. Its count includes its share of the bonds, so a formally empty shell has one too.", "Energies are from the Fermi level, and states are counted down to −17 eV. A shell may have gaps between its marks, so its centre is a mean and needn't be a level. Weight in a distant band can pull a mark far out, and the centre too.", "Densities of states are of both spins, and are converged to about 5%, except beside narrow peaks and in dips. Those at the Fermi level are averaged over about 0.1 eV, so beside a steep edge they take in its tail.", "The rest of the states lies in shells that aren't named, such as most elements' outer s, or in no orbital, as between the atoms. Most metals' empty p shells aren't projected on, so their neighbours' counts and shares take in part of that weight.", "The empty d shell of Ba is projected on for the shares, and not for the counts.", "The d shell of Ba is wide enough to take in part of the neighbours' states, so its weight at the Fermi level can be too high.", "These states are calculated without spin–orbit coupling, which would split Ba 5p, In 5p and Sn 5p."], "structure": {"cell": {"a": 13.412, "b": 4.813, "c": 12.881, "beta": 114.37}, "sites": [["Ba", "4i", 0.1027, 0, 0.3952], ["Ba", "4i", 0.287, 0, 0.849], ["In", "4i", 0.0585, 0, 0.9322], ["In", "4i", 0.3834, 0, 0.3898], ["Sn", "4i", 0.4419, 0, 0.1907]], "relaxed_in": "r²SCAN", "starting_structure": "a calculated one from the Alexandria database"}, "values": {"filled_shells": {"Ba 5p": {"electrons_per_atom": 6.0, "centre_eV": -14.14, "lower_mark_eV": -14.4, "upper_mark_eV": -14.0}, "In 5s": {"electrons_per_atom": 1.4, "centre_eV": -5.34, "lower_mark_eV": -7.9, "upper_mark_eV": -2.6}, "In 5p": {"electrons_per_atom": 2.6, "centre_eV": -1.82, "lower_mark_eV": -7.1, "upper_mark_eV": -0.3}, "Sn 5s": {"electrons_per_atom": 1.4, "centre_eV": -7.41, "lower_mark_eV": -8.4, "upper_mark_eV": -4.1}, "Sn 5p": {"electrons_per_atom": 3.3, "centre_eV": -2.09, "lower_mark_eV": -5.7, "upper_mark_eV": -0.7}}, "states_at_the_fermi_level_per_eV_per_atom": 0.39, "mean_states_per_eV_per_atom_in_ranges_from_the_fermi_level": {"−1.5 to 0 eV": 0.65, "−0.3 to 0 eV": 0.48, "0 to 0.3 eV": 0.45, "0 to 1.5 eV": 0.61}, "shares_at_the_fermi_level_percent": {"In 5p": 42, "Ba 5d": 41, "Sn 5p": 10, "In 5s": 3, "Sn 5s": 1, "the rest": 5}, "states_at_the_fermi_level_per_eV_per_atom_of_its_element": {"Ba 5d": 0.4, "In 5s": 0.025, "In 5p": 0.41, "Sn 5s": 0.014, "Sn 5p": 0.19}}, "ground_state": {"method": "r²SCAN", "program": "our DFT code", "energy_above_hull_meV_per_atom": 89, "magnetic_order": "none"}, "notes_on_the_results": {"notes": ["Within 1.5 eV of the Fermi level the density of states, per eV and atom and averaged over about 0.1 eV, is highest (0.88) at −1.10 eV. It stays above half of that from −2.33 to −0.08 eV, which reaches beyond those 1.5 eV. Within 1.5 eV of the Fermi level it is lowest (0.39) at the Fermi level."]}, "run_times": {"this_property": ["Our DFT code, r²SCAN single point with density of states, 2 runs (10 atoms, 8×8×8 k-mesh, 15×15×15 k-mesh for the density of states): 3.2 to 4.9 min each on 16 vCPUs.", "Of these, the runs added for the analysis of the shells (methods run: r²SCAN) used 51 vCPU-minutes.", "Of these, the runs added for the analysis of the Fermi level (methods run: r²SCAN) used 78 vCPU-minutes.", "A calculation may also rest on runs that weren't added for it."]}}